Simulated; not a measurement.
{"formula": "Sr6Y2Al4O15", "space_group": "C2", "property": "spontaneous polarisation and its reversal", "method": {"name": "r²SCAN, by the Berry phase along a path from a relaxed non-polar structure, at 0 K", "program": "The DFT code, with our own scripts for that structure, the path, the branch and the barrier", "known_error": "In our tests on 22 ferroelectric phases, the polarisation at 0 K was typically 28% from the one measured at finite temperature and usually too high, by half or more in all five with barriers under 5 meV per atom. At worst it was 6.6 times the measured one in SrBi₂Ta₂O₉ and 3.5 times in Sn₂P₂S₆, or 1.9 and 2.3 times other published values, which we took up only after seeing those misses. No measurement tests the barrier or the field."}, "notes": ["The polarisation is the change from the reference, a non-polar structure halfway to the reversed crystal, on the one branch that the Berry phase follows over 7 points of a path from there to the crystal, which are interpolated and not relaxed. It is the charge that this route carries, and one that moves other atoms, or turns whole molecules, can give another size or the opposite sign.", "The reference was relaxed with its symmetry held, and is given with its own axes, origin and order of sites.", "The shifts of the crystal's sites run from the reference to the crystal, and are measured from the mean of the O atoms.", "The reference is the top of the path. Another route could be easier.", "The ideal field comes from the path's steepest slope of the energy against the polarisation, with the whole crystal turning over at once. Real crystals switch at far lower fields, by moving the walls between domains, if they don't break down first.", "The remaining notes are on the crystal's structure and ground state.", "The gap in r²SCAN is typically 20 to 30% too narrow, by our tests."], "values": {"spontaneous_polarisation_μC_per_cm2": 2.7, "switching_barrier_upper_bound_meV_per_atom": 20.6, "polar_well_depth_upper_bound_meV_per_atom": 20.6, "ideal_switching_field_upper_bound_MV_per_cm": 132, "its_components_along_the_axes_μC_per_cm2": {"b": -2.7}, "quanta_between_branches_μC_per_cm2": {"b": 23.7}, "shifts_along_the_polarisation_Å": {"Sr1": 0.2, "Sr2": 0.57, "Sr3": -0.17, "Sr4": -0.06, "Y": -0.04, "Al1": 0.19, "Al2": -0.1, "O1": 0.17, "O2": 0.42, "O3": -0.46, "O4": 0.43, "O5": 0.01, "O6": -0.03, "O7": -0.26, "O8": -0.2}, "reference_band_gap_eV": 4.41, "reference_energy_above_the_crystal_meV_per_atom": 20.6, "reference_structure": {"space_group": "C2/m", "cell": {"a": 17.615, "b": 5.804, "c": 7.699, "beta": 91.53}, "sites": [["Sr", "2a", 0, 0, 0], ["Sr", "2c", 0, 0, 0.5], ["Sr", "4i", 0.3318, 0, 0.5135], ["Sr", "4i", 0.3381, 0, 0.0373], ["Y", "4i", 0.1584, 0, 0.2455], ["Al", "4i", 0.19, 0, 0.7556], ["Al", "4i", 0.4902, 0, 0.7736], ["O", "2b", 0, 0.5, 0], ["O", "4i", 0.135, 0, 0.9442], ["O", "4i", 0.1562, 0, 0.5386], ["O", "4i", 0.4188, 0, 0.3004], ["O", "8j", 0.0646, 0.2551, 0.2731], ["O", "8j", 0.2482, 0.2594, 0.2269]]}}, "structure": {"cell": {"a": 17.58, "b": 5.733, "c": 7.697, "beta": 90.75}, "sites": [["Sr", "2a", 0, 0, 0], ["Sr", "2b", 0, 0.9351, 0.5], ["Sr", "4c", 0.1591, 0.5644, 0.9671], ["Sr", "4c", 0.1733, 0.5451, 0.5042], ["Y", "4c", 0.157, 0.0404, 0.2463], ["Al", "4c", 0.0131, 0.5004, 0.2267], ["Al", "4c", 0.1907, 0.0521, 0.7561], ["O", "2a", 0, 0.5037, 0], ["O", "4c", 0.0432, 0.2159, 0.272], ["O", "4c", 0.0706, 0.6136, 0.6918], ["O", "4c", 0.0883, 0.7039, 0.2589], ["O", "4c", 0.1371, 0.0324, 0.9481], ["O", "4c", 0.1592, 0.0398, 0.5372], ["O", "4c", 0.2399, 0.3199, 0.7667], ["O", "4c", 0.2393, 0.3293, 0.2269]], "relaxed_in": "r²SCAN", "starting_structure": "a calculated one from the Materials Project"}, "ground_state": {"method": "r²SCAN", "program": "dft", "energy_above_hull_meV_per_atom": 0, "magnetic_order": "none"}, "notes_on_the_results": {"notes": ["The path has a gap at every point that was calculated."]}, "run_times": {"this_property": ["r²SCAN relaxation (27 atoms, 24 k-points, 9 steps): 31 s on 16 vCPUs (AMD EPYC).", "r²SCAN single point (27 atoms, 120 k-points): 27 s on 16 vCPUs (Intel Xeon).", "r²SCAN single point with band energies, 4 runs (27 atoms, 24 k-points): from 17 s (bands at 10 k-points) to 31 s (bands at 62 k-points) on 4 vCPUs, summing to 95 s.", "r²SCAN single point with Berry-phase polarisation, 4 runs (27 atoms, 100 k-points): 1.8 to 3.9 min each on 4 vCPUs (Intel Xeon), summing to 12 min.", "r²SCAN single point with Berry-phase polarisation, 3 runs (27 atoms, 100 k-points): 37 to 49 s each on 16 vCPUs (AMD EPYC), summing to 2.2 min.", "Together these used 1.7 vCPU-hours."]}}